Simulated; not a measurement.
{"material": "amorphous Hf₀.₈Mg₀.₂O₁.₈ on GaN", "family": "amorphous insulators on GaN and silicon carbide", "design": {"channel": "GaN", "host": "Hf", "guest": "Mg", "share": 0.2, "nitrogen": 0}, "what": "one cell of amorphous Hf₀.₈Mg₀.₂O₁.₈", "formula": "Hf28Mg7O63", "method": "Quenched from the melt with the learned potential PET-MAD, which also gave the vibrations, and relaxed with its cell in r²SCAN (our DFT code). The gap with vibrations is from one snapshot, so its difference from the gap at rest is noisy. A gap is at Γ. It passes over one filled level for every 20 anions, and up to as many empty ones that are spread over fewer than ten atoms. The optical permittivity is from r²SCAN in VASP.", "check_against_measurements": {"summary": "Barriers for holes were compared with 18 photoemission values from three groups, mostly of simple oxides on GaN. A change of insulator within one group's values was 0.63 eV off, against 1.03 eV for predicting no change, but among the metal oxides alone it was hardly better than predicting no change. Barriers for electrons failed the same check (1.6 eV off, no better than no change), and oxynitrides, the interface's own dipole and the other properties are unchecked.", "properties": {"barrier for holes": {"bar": "missed, with an error in a change of 0.63 eV, where 0.5 was allowed and predicting no change gives 1.03", "least_change_taken_as_resolved": "0.65 eV"}}, "failed": {"barrier for electrons": "an error in a change of 1.63 eV, against a bar of 0.50 and 1.60 for predicting no change"}}, "caveats": ["The hybrid's gaps of these glasses can miss those of real films by about 2 eV either way. Silica's is 9.9 eV against a measured 8.9 (Afanas'ev and Stesmans, 2000), and MgO's barriers on GaN are 2.3 eV for holes and 0.1 for electrons, against a measured 1.2 and 2.8 (Supardan and colleagues, 2019)."], "caution": "Some of these results are doubtful; see the notes after them.", "quench_ps": 13.8, "partly_crystallised": false, "density_g_cm3": 8.214, "optical_permittivity_zz": 3.927, "gap_ev": {"r2scan": 4.591, "hse06": 5.653, "dielectric_dependent_pbe0": 6.445, "dielectric_dependent_pbe0_with_vibrations": 6.395}, "cations": {"Hf": {"anions_around": 6.25, "median_bond_angstrom": 2.099}, "Mg": {"anions_around": 5.143, "median_bond_angstrom": 2.059}}, "largest_force_left_ev_angstrom": 0.037, "structure_from_learned_potential": {"lattice_angstrom": [[10.826, 0.0, 0.0], [0.0, 10.826, 0.0], [0.0, 0.0, 10.826]], "sites_fractional": [["O", 0.1668, 0.9807, 0.9075], ["Mg", 0.9101, 0.6358, 0.3996], ["O", 0.8077, 0.6668, 0.7046], ["O", 0.7975, 0.3322, 0.3037], ["Hf", 0.5077, 0.995, 0.6157], ["Mg", 0.418, 0.2345, 0.4758], ["O", 0.6061, 0.0932, 0.7546], ["Hf", 0.1514, 0.3741, 0.5002], ["O", 0.5836, 0.1377, 0.5066], ["O", 0.909, 0.9383, 0.6423], ["Hf", 0.4401, 0.7804, 0.3418], ["O", 0.3297, 0.681, 0.6499], ["O", 0.8202, 0.2077, 0.7522], ["O", 0.4093, 0.5834, 0.1282], ["O", 0.6308, 0.4867, 0.9859], ["Hf", 0.9495, 0.6768, 0.0723], ["Hf", 0.6704, 0.3272, 0.13], ["Hf", 0.1344, 0.8424, 0.2655], ["O", 0.5735, 0.7104, 0.9247], ["Hf", 0.2996, 0.9454, 0.0392], ["O", 0.1385, 0.7104, 0.1232], ["O", 0.637, 0.4954, 0.2278], ["Mg", 0.4716, 0.2049, 0.9243], ["Hf", 0.1469, 0.148, 0.29], ["O", 0.1079, 0.0724, 0.6983], ["O", 0.0341, 0.7706, 0.4195], ["O", 0.4807, 0.3167, 0.0706], ["O", 0.9944, 0.3057, 0.5448], ["O", 0.7186, 0.3228, 0.5171], ["Mg", 0.9547, 0.1533, 0.6344], ["O", 0.2277, 0.3904, 0.6883], ["O", 0.1101, 0.5657, 0.9135], ["Hf", 0.3849, 0.4954, 0.6628], ["O", 0.5565, 0.6008, 0.7], ["O", 0.3702, 0.9188, 0.7256], ["O", 0.9494, 0.561, 0.2265], ["O", 0.2531, 0.4263, 0.0343], ["O", 0.8624, 0.5581, 0.921], ["O", 0.4118, 0.0423, 0.942], ["Mg", 0.8669, 0.4263, 0.5859], ["Hf", 0.9824, 0.6241, 0.7788], ["Hf", 0.1601, 0.3764, 0.866], ["Hf", 0.7435, 0.071, 0.8823], ["O", 0.9208, 0.0245, 0.9007], ["O", 0.5915, 0.8341, 0.6802], ["O", 0.9723, 0.7712, 0.9031], ["Mg", 0.0427, 0.1005, 0.0196], ["O", 0.4956, 0.3415, 0.7965], ["Hf", 0.5914, 0.6334, 0.1069], ["Hf", 0.0249, 0.9173, 0.7857], ["O", 0.0834, 0.9929, 0.3766], ["O", 0.8498, 0.3691, 0.0698], ["O", 0.4865, 0.9046, 0.4549], ["O", 0.1453, 0.9974, 0.1462], ["O", 0.7903, 0.7858, 0.4472], ["O", 0.5014, 0.3856, 0.5627], ["O", 0.9851, 0.4343, 0.7591], ["Hf", 0.9133, 0.9303, 0.4555], ["Hf", 0.8613, 0.3511, 0.8808], ["O", 0.7056, 0.9697, 0.0289], ["O", 0.7331, 0.4229, 0.7494], ["O", 0.7666, 0.7055, 0.0954], ["Hf", 0.262, 0.6223, 0.0137], ["O", 0.0053, 0.1945, 0.1807], ["O", 0.2603, 0.7493, 0.3865], ["O", 0.0319, 0.5493, 0.5281], ["O", 0.2961, 0.1817, 0.1892], ["Hf", 0.6275, 0.2757, 0.6788], ["Mg", 0.4584, 0.4424, 0.9422], ["O", 0.2808, 0.2346, 0.8764], ["O", 0.639, 0.1782, 0.225], ["O", 0.9404, 0.8322, 0.186], ["O", 0.5411, 0.6367, 0.4382], ["O", 0.0893, 0.7538, 0.6903], ["Hf", 0.6127, 0.4568, 0.4131], ["O", 0.333, 0.8676, 0.208], ["Hf", 0.4395, 0.7519, 0.7858], ["O", 0.8775, 0.111, 0.4801], ["Hf", 0.1726, 0.6767, 0.5337], ["O", 0.7779, 0.9886, 0.3214], ["O", 0.3852, 0.1378, 0.6345], ["O", 0.1338, 0.3644, 0.2985], ["O", 0.4599, 0.3572, 0.3336], ["O", 0.2781, 0.5177, 0.4994], ["Hf", 0.9541, 0.3722, 0.222], ["Hf", 0.7501, 0.8802, 0.1757], ["Hf", 0.7287, 0.167, 0.3874], ["Hf", 0.3435, 0.3533, 0.1909], ["O", 0.6974, 0.2307, 0.9585], ["Hf", 0.2745, 0.0818, 0.7732], ["O", 0.3626, 0.5626, 0.8512], ["O", 0.765, 0.5499, 0.4841], ["O", 0.2385, 0.2177, 0.4459], ["O", 0.0263, 0.2662, 0.9257], ["Hf", 0.6764, 0.7061, 0.5635], ["O", 0.5823, 0.7918, 0.2156], ["Hf", 0.6909, 0.5898, 0.8364], ["O", 0.3295, 0.7848, 0.946]]}, "structure_after_r2scan": {"lattice_angstrom": [[10.79, 0.139, -0.163], [0.139, 11.043, -0.212], [-0.163, -0.212, 10.486]], "sites_fractional": [["O", 0.1663, 0.9885, 0.9119], ["Mg", 0.9071, 0.6394, 0.4136], ["O", 0.8086, 0.665, 0.7048], ["O", 0.7712, 0.3362, 0.3036], ["Hf", 0.5126, 0.9875, 0.6145], ["Mg", 0.4165, 0.2294, 0.4759], ["O", 0.5955, 0.0999, 0.7581], ["Hf", 0.1541, 0.3913, 0.4888], ["O", 0.587, 0.1307, 0.5052], ["O", 0.8952, 0.946, 0.6561], ["Hf", 0.4375, 0.7654, 0.3265], ["O", 0.3333, 0.6822, 0.6549], ["O", 0.8145, 0.207, 0.7508], ["O", 0.4102, 0.6351, 0.1557], ["O", 0.628, 0.4882, 0.9797], ["Hf", 0.9524, 0.669, 0.0758], ["Hf", 0.6665, 0.3183, 0.1293], ["Hf", 0.1322, 0.8431, 0.269], ["O", 0.5797, 0.7125, 0.9311], ["Hf", 0.2998, 0.9659, 0.0519], ["O", 0.139, 0.7036, 0.1288], ["O", 0.6181, 0.489, 0.2211], ["Mg", 0.473, 0.1989, 0.9056], ["Hf", 0.1384, 0.1364, 0.2969], ["O", 0.1042, 0.0574, 0.6925], ["O", 0.0347, 0.7728, 0.4259], ["O", 0.4795, 0.3045, 0.0629], ["O", 0.9765, 0.3647, 0.444], ["O", 0.7208, 0.3172, 0.5204], ["Mg", 0.9431, 0.1277, 0.6552], ["O", 0.2304, 0.4009, 0.6805], ["O", 0.1212, 0.5657, 0.9014], ["Hf", 0.3915, 0.5001, 0.6617], ["O", 0.5594, 0.6071, 0.6938], ["O", 0.3719, 0.9149, 0.7163], ["O", 0.9521, 0.56, 0.2372], ["O", 0.2766, 0.4372, 0.0288], ["O", 0.874, 0.5507, 0.92], ["O", 0.4075, 0.0441, 0.9374], ["Mg", 0.8596, 0.425, 0.5815], ["Hf", 0.9868, 0.6198, 0.7649], ["Hf", 0.1614, 0.3777, 0.8602], ["Hf", 0.7424, 0.0657, 0.8813], ["O", 0.9223, 0.0343, 0.9082], ["O", 0.6004, 0.8396, 0.7031], ["O", 0.9689, 0.7677, 0.9066], ["Mg", 0.0406, 0.1134, 0.0253], ["O", 0.4902, 0.3426, 0.7875], ["Hf", 0.5962, 0.6328, 0.1093], ["Hf", 0.0239, 0.9108, 0.8006], ["O", 0.0842, 0.9906, 0.3885], ["O", 0.8459, 0.3699, 0.0801], ["O", 0.5251, 0.8603, 0.4684], ["O", 0.1293, 0.9933, 0.1502], ["O", 0.7935, 0.7845, 0.4568], ["O", 0.5012, 0.3846, 0.5563], ["O", 0.9835, 0.4182, 0.7459], ["Hf", 0.9126, 0.9287, 0.4624], ["Hf", 0.8609, 0.3515, 0.8874], ["O", 0.7061, 0.9614, 0.0199], ["O", 0.7311, 0.4226, 0.7506], ["O", 0.7696, 0.6988, 0.1015], ["Hf", 0.2713, 0.6328, 0.0141], ["O", 0.9952, 0.1966, 0.1972], ["O", 0.2637, 0.7584, 0.3935], ["O", 0.0353, 0.5682, 0.5635], ["O", 0.2845, 0.1575, 0.1743], ["Hf", 0.6301, 0.2745, 0.6787], ["Mg", 0.457, 0.4347, 0.9428], ["O", 0.2789, 0.2342, 0.8607], ["O", 0.6511, 0.1618, 0.2116], ["O", 0.94, 0.8287, 0.1915], ["O", 0.5334, 0.6244, 0.4282], ["O", 0.0948, 0.7619, 0.7008], ["Hf", 0.6146, 0.4504, 0.4083], ["O", 0.3288, 0.8844, 0.2214], ["Hf", 0.4447, 0.7597, 0.7951], ["O", 0.8918, 0.1184, 0.4807], ["Hf", 0.1779, 0.6875, 0.5398], ["O", 0.7774, 0.9829, 0.3307], ["O", 0.378, 0.1208, 0.6194], ["O", 0.1559, 0.371, 0.2746], ["O", 0.457, 0.3355, 0.3244], ["O", 0.2745, 0.5249, 0.4877], ["Hf", 0.9505, 0.3765, 0.248], ["Hf", 0.7494, 0.8776, 0.174], ["Hf", 0.7313, 0.1646, 0.3855], ["Hf", 0.3322, 0.3292, 0.1851], ["O", 0.7021, 0.228, 0.9549], ["Hf", 0.2726, 0.0726, 0.7657], ["O", 0.3789, 0.5719, 0.8563], ["O", 0.7588, 0.5506, 0.4827], ["O", 0.2301, 0.2267, 0.4481], ["O", 0.0326, 0.2752, 0.9341], ["Hf", 0.659, 0.7164, 0.5542], ["O", 0.5883, 0.7981, 0.2164], ["Hf", 0.6959, 0.5921, 0.8344], ["O", 0.3282, 0.7964, 0.9533]]}, "notes_on_the_results": {"known_limit": "Against 12 measured cases on GaN and SiC, ten of this method's conduction edges were within about 0.8 eV, as often high as low. MgO's was about 3 eV too low, and that of an oxide of Al and Ti 1.5 eV too high. So a change in the barrier for electrons between insulators was no better than predicting none. "}, "run_times": ["r²SCAN and HSE06 on the channel's crystal in our DFT code (4 atoms): 11 s on 16 vCPUs (Intel Xeon).", "melt, quench and vibrations of the glass with PET-MAD, 6 runs (98 atoms): 1,162 to 2,651 s each on 4 vCPUs (AMD EPYC, Intel Xeon).", "r²SCAN relaxation of the glass in our DFT code, 6 runs (98 atoms): 187 to 298 s each on 16 vCPUs (AMD EPYC).", "levels of the glass in our DFT code, once with HSE06 and twice with dielectric-dependent PBE0, 6 runs (98 atoms): 358 to 426 s each on 16 vCPUs (AMD EPYC).", "melt and quench of the insulator on the channel with PET-MAD, 10 runs (289 atoms): 646 to 2,012 s each on 16 vCPUs (AMD EPYC, Intel Xeon).", "r²SCAN relaxation of the stack in our DFT code, 10 runs (379 atoms): 439 to 943 s each on 16 vCPUs (AMD EPYC, Intel Xeon)."]}